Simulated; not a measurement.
{"formula": "EuHgPb", "space_group": "P6_3mc", "property": "magnetic ground state among collinear orders", "method": {"name": "r²SCAN", "program": "dft", "known_error": "On compounds whose moments are Eu's in our tests, it told rightly whether a magnet has a net moment or is an antiferromagnet in 40 of 65, gave a net moment to 25 of the 51 antiferromagnets, and gave moments to all 6 that have no magnetic order. Its competing phases and elements may have used one too. Put on one zero, their energies agreed within 0.13 meV per atom in nine of ten, but about one magnetic run in fifty ended in another state."}, "notes": ["The moments are spins alone, and a site's is that within a sphere whose radius is about 0.4 of its atom's shortest bond.", "The values with spin–orbit coupling rest on a further run, with no atom moved and the spins started along c. All the others leave it out.", "r²SCAN puts Eu's filled 4f levels too high, which narrows the gap of a compound of divalent Eu or closes it, and its volume can be 5% too small.", "r²SCAN can choose the wrong magnetic order in a metal."], "caution": "Some of these results are doubtful; see the notes after them.", "structure": {"cell": {"a": 5.019, "c": 8.026}, "sites": [["Eu", "2a", 0, 0, 0], ["Hg", "2b", "1/3", "2/3", 0.1895], ["Pb", "2b", "1/3", "2/3", 0.7851]], "relaxed_in": "r²SCAN", "starting_structure": "a calculated one from the Materials Project"}, "values": {"magnetic_order": "antiferromagnetic", "kind_of_order_is_decided_in_this_method": false, "net_moment_μB_per_formula_unit": 0.0, "site_moments_μB": {"Eu": [6.92, -6.92]}, "with_spin_orbit": {"sizes_of_spin_moments_μB": {"Eu": 6.88}}, "without_it_on_the_same_k_points": {"sizes_of_spin_moments_μB": {"Eu": 6.92}}, "list_of_orders": [{"order": "the ground state's order (spins opposed in none of the Eu–Eu pairs at 4.01 Å and 1/3 at 5.02 Å)", "energy_meV_per_magnetic_atom": -3.7}, {"order": "spins opposed in none of the Eu–Eu pairs at 4.01 Å and 2/3 at 5.02 Å", "energy_meV_per_magnetic_atom": -1.8}, {"order": "parallel spins", "energy_meV_per_magnetic_atom": 0}, {"order": "spins opposed in half of the Eu–Eu pairs at 4.01 Å and none at 5.02 Å", "energy_meV_per_magnetic_atom": 4.3}, {"order": "spins opposed in all of the Eu–Eu pairs at 4.01 Å and 2/3 at 5.02 Å", "energy_meV_per_magnetic_atom": 9.9}]}, "ground_state": {"method": "r²SCAN", "program": "dft", "energy_above_hull_meV_per_atom": 0}, "notes_on_the_results": {"notes": ["By their coarse meshes of k-points, the list's energies can be several meV off.", "Learned potentials relaxed some other structures of this formula and put them higher, and DFT didn't calculate them, so one may still be lower.", "The magnetic order is undecided, since the lowest states are too close to rank with confidence. One of them has a net moment of 7.0 μB per formula unit, and the values are for another. Spins are parallel out to 4.01 Å, and opposed in 1/3 of the Eu–Eu pairs at 5.02 Å and in 1/3 at 6.43 Å. The spins form (100) layers 4.3 Å apart, two up and two down.", "This is the lowest state found from seven collinear starts. The list's distances and energies, per Eu, are from rougher runs with fewer k-points, on the structure relaxed from parallel spins. With the full k-points, and relaxed only where that promised a gain, this state lies 3.7 meV per Eu below parallel spins. Relaxing this order promised next to no gain, so its structure is the one to which the parallel start relaxed. The list leaves out further states, from +7.1 up.", "Spin–orbit coupling takes the ground state's density of states at the Fermi level from 0.17 to 0.23 per eV per atom."]}}